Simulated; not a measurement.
{"formula": "MgVO3", "space_group": "Cmcm", "property": "magnetic ground state among collinear orders", "method": {"name": "r²SCAN", "program": "dft", "known_error": "On insulators without a U in our tests, it told rightly whether a magnet has a net moment or is an antiferromagnet in 124 of 135, missed measured ordered moments by 0.4 μB on average, and gave an order to 9 of 22 that really have none."}, "notes": ["The moments are spins alone, and a site's is that within a sphere whose radius is about 0.4 of its atom's shortest bond.", "A label such as O1 counts that element's sites, in the structure's order."], "caution": "Some of these results are doubtful; see the notes after them.", "structure": {"cell": {"a": 5.251, "b": 10.102, "c": 5.226}, "sites": [["Mg", "4c", 0, 0.0745, 0.25], ["V", "4c", 0, 0.4296, 0.25], ["O", "4c", 0, 0.2665, 0.25], ["O", "8e", 0.2625, 0, 0]], "relaxed_in": "r²SCAN", "starting_structure": "a measured one from the Crystallography Open Database"}, "values": {"magnetic_order": "antiferromagnetic", "kind_of_order_is_decided_in_this_method": true, "net_moment_μB_per_formula_unit": 0.0, "site_moments_μB": {"V": [0.71, -0.71], "O1": [0.07, -0.07]}, "list_of_orders": [{"order": "the ground state's order (spins opposed in none of the V–V pairs at 2.98 Å, half at 5.19 Å, none at 5.23 Å and all at 5.25 Å)", "energy_meV_per_magnetic_atom": -0.5}, {"order": "parallel spins", "energy_meV_per_magnetic_atom": 0}, {"order": "spins opposed in none of the V–V pairs at 2.98 Å, all at 5.19 Å, none at 5.23 Å and none at 5.25 Å", "energy_meV_per_magnetic_atom": 0.3}, {"order": "spins opposed in 1/4 of the V–V pairs at 2.98 Å, half at 5.19 Å, half at 5.23 Å and all at 5.25 Å", "energy_meV_per_magnetic_atom": 2.2}, {"order": "spins opposed in all of the V–V pairs at 2.98 Å, half at 5.19 Å, none at 5.23 Å and all at 5.25 Å", "energy_meV_per_magnetic_atom": 10.5}]}, "ground_state": {"method": "r²SCAN", "program": "dft", "energy_above_hull_meV_per_atom": 0}, "notes_on_the_results": {"notes": ["By their coarse meshes of k-points, the list's energies can be several meV off.", "The crystal's relaxation began in space group Cmc2_1 with 10 atoms in the primitive cell, and ended within 0.03 Å of the higher symmetry of space group Cmcm.", "Spins are parallel out to 2.98 Å, and opposed in half of the V–V pairs at 5.19 Å and in none at 5.23 Å.", "This is the lowest state found from 11 collinear starts. The list's distances and energies, per V, are from rougher runs with fewer k-points, on the structure relaxed from parallel spins. With the two compared states relaxed and with the full k-points, this state lies 0.5 meV per V below parallel spins. The list leaves out further states, from +4.8 up.", "Without a U, the gap in r²SCAN of a compound with moments on an open d shell can be several times too narrow."]}}